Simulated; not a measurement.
{"property": "core-level binding energies and their shifts (XPS)", "surface": "TiN(111), with a full layer of O in the places of the next N, and H on one O in three", "species": "What this step leaves on the surface.", "step": "First ligand exchange, on TiN(111), with a full layer of O in the places of the next N, and H on one O in three: SiMe₃(NMe₂) binds at O–H and loses NMe₂ as HNMe₂", "equation": "O–H* + SiMe₃(NMe₂) → O–SiMe₃* + HNMe₂", "notation": "A star marks what is bound to the surface. Me is methyl and NMe₂ is dimethylamido.", "molecules": ["SiMe₃(NMe₂), (dimethylamino)trimethylsilane (DMATMS)", "HNMe₂, dimethylamine"], "structure_from": "r²SCAN+rVV10 in our DFT code relaxed it, after a search with a learned potential. In that functional the step's energy is -0.92 eV, where a negative one is downhill. That doesn't show that the step occurs, and the product may have lower forms.", "series": ["Core levels after a step on several surfaces: SiMe₃(NMe₂) binds at X–H and loses NMe₂ as HNMe₂, changing the surface"], "slab": "The slab was cut from the bulk crystal, with 7 atomic layers, of which 4 are Ti. The lowest 3 are held at the bulk's places. A held layer of O covers its back. Here its cell has 48 Ti, 36 N, 24 O, 12 H, Si and 3 C in all, on 0.93 nm², which makes 1.08 of the added species per nm². The full, ordered layer is an idealised ending.", "definition": "A binding energy is the energy that takes one electron out of that atom's core shell, with the other electrons relaxed and the nuclei held, as in the main line of an X-ray photoelectron spectrum (XPS). It counts from the Fermi level. For a shift from a gas, the clean face's work function is added. A shift is this line less the other, so that a positive one is a higher binding energy. Its initial-state part is the change in the depth of the shell's Kohn–Sham level without a hole, and its final-state part is the rest, which is negative where the hole is better screened. Satellites, multiplets and vibrations are left out.", "method": "Plane-wave PAW DFT in VASP 6.6.1, in r²SCAN, RPBE and PBEsol, all on that one structure, with a cutoff of 450 eV, real-space projectors, Gaussian smearing of 0.15 eV, a shifted 3×3 mesh, and the Coulomb kernel cut off across the vacuum. The PAW files are Ti_sv, N_GW, O, H, Si_GW and C. Each energy is the difference of two self-consistent total energies, with and without the hole (ΔSCF). The hole is spherical and has no spin, and the rest of the core is frozen. The runs have no spin. The electron goes to the Fermi level. Our own classical correction, for a charge and its mirror image with the calculated dipole, takes out the repulsion of the hole's periodic images. Charges are Bader's, from critic2, and count the hole's own. They're only a rough guide to a shift, since a hole makes its atom's basin swell, and the border between two atoms of one element moves easily. So a species' gain of Bader electrons overstates what the hole draws from the slab, most of all where its atom is bonded to the surface. A bond here is a distance within about 0.4 Å of the sum of two covalent radii. For H that is 0.3 Å, so a line's fragment may be named without an H that bridges to the surface.", "scale": "The calculation gives only differences, so each functional is made to match one measured line of each element, which no shift depends on: Si 2p3/2 at 107.1 eV in SiH4 gas (our estimate from the 107.3 eV that Ozaki et al., 2016 give for Si 2p, which we take for the doublet's centre); C 1s at 290.84 eV in CH4 gas (as given by Wang and Chong, 2025); O 1s at 539.9 eV in H2O gas (as given by Ozaki et al., 2016); N 1s at 405.52 eV in NH3 gas (as given by Jana and Herbert, 2023); Ti 2p3/2 at 453.8 eV from the Fermi level in titanium (as given by the X-Ray Data Booklet).", "known_errors": "Our lab check was on faces of metals, clean and with atoms or small molecules. r²SCAN missed 19 measured shifts of the substrate's own top atoms by 0.07 eV on average, or 20% of their mean size (RPBE by 0.06 eV and PBEsol by 0.06 eV), and by 0.1 at most, and had the right sign in 15 of the 15 of 0.2 eV or more. It missed 34 binding energies by 0.20 eV on average, or 0.05% (RPBE by 0.26 eV and PBEsol by 0.27 eV), and by 0.7 at most. In a change of those from one species or surface to another it missed by 0.29 eV, or 23% of the changes' mean size. That met our own marks. It had no case like this one, with such a species on this sort of substrate, so these values' errors may be larger. The scale of Ti is set in a metallic crystal, and carries over to other materials less well. On such scales r²SCAN's binding energies of gases were off from measurements by -0.1 to +0.1 eV for Sn, -1.2 to -0.3 eV for Ti, -1.1 to -0.3 eV for Cr, +0.3 to +0.4 eV for Fe and +0.2 to +0.9 eV for Co (at most 0.3%), and no other element was tested. A distance between such a line and another element's has that error too, and shifts between like compounds should be surer. On the molecules by which we chose the PAW files, r²SCAN's shifts differed on average from those of all-electron PySCF, whose whole core relaxes, by 0.18 eV for Si (7%; 6 molecules; 0.11 eV in the final-state part alone), 0.05 eV for C (1%; 10 molecules; 0.03 eV in the final-state part alone), 0.03 eV for O (2%; 8 molecules; 0.05 eV in the final-state part alone), 0.04 eV for N (1%; 8 molecules; 0.02 eV in the final-state part alone) and 0.09 eV for Ti (3%; 3 molecules; 0.10 eV in the final-state part alone). In tests on Al, Cu or Ru, a line moved by 0.02 eV on average and 0.07 at most with the holes twice as far apart, at the same coverage (6 holes, in PBEsol); by 0.01 eV on average and 0.02 at most with a finer k-mesh (6 holes, in PBEsol); by 0.04 eV on average and 0.14 at most with a cutoff of 600 eV and exact projectors (6 holes, in r²SCAN). At the top of a tall species the holes' distance moved one by 0.11 eV. No thicker slab of a metal was tested. No shift of a surface species from a free molecule was checked against measurements, and such a one also has the error of the face's vacuum level. The lines are for this coverage, and include the field of the species in the other cells. In three PBEsol tests outside metals, a quarter of the coverage moved a line by 0.14 to 0.37 eV, or 14 to 27% of the species' change to the vacuum level. A line also depends on its structure: bonds 0.02 Å shorter moved one molecule's Hf 4f by 0.22 eV.", "substrate": {"about": "Its own lines are of a hole in a supercell of 128 atoms of the bulk crystal, at the slab's calculated lattice. The scales' crystals have lattices of their own, so even a pure metal's line can differ a little from the one that sets its scale.", "binding_energy_eV": {"Ti 2p3/2": {"r²SCAN": 454.73, "RPBE": 454.75, "PBEsol": 454.76}, "N 1s": {"r²SCAN": 397.22, "RPBE": 397.22, "PBEsol": 397.43}}, "clean_face's_work_function_eV": {"r²SCAN": 3.48, "RPBE": 3.35, "PBEsol": 3.56}, "work_function_with_the_species_in_r²SCAN_eV": 3.64}, "lines": [{"line": "Si 2p3/2", "atom": "Si1", "which_is": "Si in C3H9Si, bonded to 3 C, and to O of the surface", "atoms_like_it_with_itself": 1, "bond_lengths_ang": {"C": [1.86, 1.86, 1.86], "surface O": [1.72]}, "height_over_the_clean_face's_outermost_heavy_atom_ang": 1.8, "doubt": "With a hole in every cell the work function is under 2 eV, so the species probably draws too many electrons. In one such test, putting the holes twice as far apart cut those by 30%, and the line by 0.11 eV.", "binding_energy_eV": {"r²SCAN": 101.23, "RPBE": 101.17, "PBEsol": 101.11}, "shifts": [{"from": "free SiMe3(NMe2)'s Si bonded to N and 3 C", "eV": {"r²SCAN": -1.14, "RPBE": -1.27, "PBEsol": -1.19}, "initial-state_part_in_r²SCAN_eV": 0.33, "final-state_part_in_r²SCAN_eV": -1.47}], "in_r²SCAN": {"bader_charge_without_and_with_the_hole_e": [2.88, 2.2], "species'_gain_of_bader_electrons_with_the_hole": 0.4, "correction_for_the_hole's_images_already_included_eV": -0.19}}, {"line": "C 1s", "atom": "C2", "which_is": "C in C3H9Si, bonded to 3 H and Si", "atoms_like_it_with_itself": 3, "bond_lengths_ang": {"H": [1.09, 1.09, 1.09], "Si": [1.86]}, "height_over_the_clean_face's_outermost_heavy_atom_ang": 2.5, "doubt": "With a hole in every cell the work function is under 2 eV, so the species probably draws too many electrons. In one such test, putting the holes twice as far apart cut those by 30%, and the line by 0.11 eV.", "binding_energy_eV": {"r²SCAN": 284.44, "RPBE": 284.52, "PBEsol": 284.43}, "shifts": [{"from": "free SiMe3(NMe2)'s C bonded to 3 H and Si", "eV": {"r²SCAN": -1.75, "RPBE": -1.78, "PBEsol": -1.75}, "initial-state_part_in_r²SCAN_eV": -0.36, "final-state_part_in_r²SCAN_eV": -1.39}], "in_r²SCAN": {"bader_charge_without_and_with_the_hole_e": [-0.75, -1.44], "species'_gain_of_bader_electrons_with_the_hole": 0.23, "correction_for_the_hole's_images_already_included_eV": -0.26}}, {"line": "O 1s", "atom": "O3", "which_is": "surface O bonded to 3 Ti, and to Si of the species", "atoms_like_it_with_itself": 1, "bond_lengths_ang": {"Ti": [2.17, 2.17, 2.17], "species Si": [1.72]}, "height_over_the_clean_face's_outermost_heavy_atom_ang": 0.1, "binding_energy_eV": {"r²SCAN": 531.62, "RPBE": 531.45, "PBEsol": 531.62}, "in_r²SCAN": {"bader_charge_without_and_with_the_hole_e": [-1.51, -0.92], "correction_for_the_hole's_images_already_included_eV": -0.04}}], "agreement_of_the_functionals": {"shifts_whose_sign_they_agree_on": 2, "shifts_whose_sign_they_disagree_on": 0, "their_mean_span": "0.08 eV, or 5% of the shifts' mean size"}, "clean_face's_top_atoms'_binding_energies_in_r²SCAN_eV": ["O bonded to H and 3 Ti, 0.0 Å deep: 532.67", "O bonded to 3 Ti, 0.1 Å deep: 530.14"], "structure": {"about": "In Å, with z along the outward normal. The atoms with lines are numbered, and the rest of the species and the slab's nearest atoms follow.", "cell_ang": [[10.347, 0.0, 0.0], [-5.174, 8.961, 0.0], [0.0, 0.0, 23.0]], "atoms": ["Si1 0.00 0.00 0.00", "C2 1.74 0.01 0.65", "O3 0.00 0.00 -1.72", "C -0.87 -1.51 0.65", "H -1.91 -1.56 0.33", "H -0.37 -2.43 0.33", "H -0.84 -1.46 1.74", "H 2.30 -0.87 0.33", "H 1.69 0.01 1.74", "H 2.29 0.89 0.33", "C -0.88 1.51 0.65", "H -0.40 2.43 0.33", "H -0.85 1.46 1.74", "H -1.92 1.54 0.33", "Ti -1.78 0.00 -2.96", "Ti 0.89 -1.54 -2.96", "Ti 0.89 1.54 -2.96", "O -2.59 -1.50 -1.97", "O -2.59 1.49 -1.97", "O 0.00 -2.99 -1.97", "O 0.00 2.99 -1.97", "O 2.59 -1.50 -1.97", "O 2.59 1.50 -1.97", "N -0.85 -1.48 -4.16", "N -0.85 1.48 -4.16", "N 1.71 0.00 -4.16", "H 5.16 0.00 -0.88", "H -2.58 -4.46 -0.88", "H -2.58 4.46 -0.88", "Ti 3.37 0.00 -2.98", "Ti -1.68 -2.92 -2.98", "Ti -1.68 2.92 -2.98"]}, "run_times": ["the ground state of a slab in VASP, in PBEsol and then RPBE and then r²SCAN (124 atoms): 3,851 s on 16 vCPUs (AMD EPYC).", "a core hole of a slab in VASP, in PBEsol and then RPBE and then r²SCAN, 3 runs (124 atoms): 2,594 to 3,712 s each on 16 vCPUs (AMD EPYC)."]}